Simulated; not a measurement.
{"formula": "Ca2Mn3O8", "space_group": "C2/m", "property": "Bader charges", "method": {"name": "r²SCAN+U (U = 1.7 eV on Mn), with Bader's analysis of the density", "program": "our DFT code", "known_error": "In our tests on over 100 crystals, our DFT code's and VASP's mean charges of an element differed by 0.01 e in the median, and by about 0.3 e at most, in perchlorates, where our DFT code's match a calculation with all the electrons."}, "notes": ["Sites are numbered by element in the order of the structure's list, and are given only where an element's atoms differ by 0.05 e or more.", "A Bader charge is not an oxidation state: in a salt it's usually smaller, and in an alloy it also counts how the atoms share the space.", "Our own script averages the atoms' charges, and gives any maximum of the density on a bond between two like atoms of a non-metal or metalloid to those atoms.", "The remaining notes are on the crystal's structure and ground state.", "In our tests on oxides, the gap in r²SCAN with a U missed measured ones by 0.5 eV on average, and was about as often too wide as too narrow.", "r²SCAN+U can choose the wrong magnetic order, or give one to a crystal that really has none."], "caution": "The crystal's structure or ground state is in some doubt; see the notes after the results.", "structure": {"cell": {"a": 11.021, "b": 5.841, "c": 4.947, "beta": 109.66}, "sites": [["Ca", "4i", 0.2759, 0, 0.8347], ["Mn", "2a", 0, 0, 0], ["Mn", "4h", 0, 0.2588, 0.5], ["O", "4i", 0.0964, 0, 0.4024], ["O", "4i", 0.3973, 0, 0.5419], ["O", "8j", 0.1004, 0.2223, 0.8913]], "relaxed_in": "r²SCAN+U (U = 1.7 eV on Mn)", "starting_structure": "a measured one from the Crystallography Open Database"}, "values": {"mean_charges_e": {"Ca": 1.62, "Mn": 2.0, "O": -1.16}, "charges_of_unlike_sites_e": {"O1": -1.16, "O2": -1.1, "O3": -1.18}, "mean_basin_volumes_Å3": {"Ca": 12.1, "Mn": 6.7, "O": 13.2}}, "ground_state": {"method": "r²SCAN+U", "program": "our DFT code", "energy_above_hull_meV_per_atom": 0, "magnetic_order": "ferromagnetic", "kind_of_order_is_decided_in_this_method": false}, "notes_on_the_results": {"notes": ["The remaining notes are on the crystal's structure and ground state.", "The magnetic order is undecided, since the lowest states are too close to rank with confidence.", "The gap depends on the order: in r²SCAN+U and on the same k-points, another state, with opposed spins and no net moment, has a gap that is 0.08 eV wider."]}, "run_times": {"this_property": ["Our DFT code, r²SCAN+U single point with Bader charges (13 atoms, 384 k-points, spin-polarised): 21 s on 16 vCPUs (AMD EPYC)."]}}